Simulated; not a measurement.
{"formula": "Ca2Au3Sn", "space_group": "Pmm2", "property": "Mössbauer parameters", "of": {"nucleus": "197Au"}, "method": {"name": "r²SCAN", "program": "dft", "known_error": "Those of linear gold(I) were 11 to 38% too small, and those of square-planar gold(III) up to 1.9 mm/s off, most of all where the measured one is near zero."}, "notes": ["Spin–orbit coupling is left out, which can move the gradients at and beside Au and Sn. In our tests it moved some heavy elements' by next to nothing, and Bi's in Bi₂Se₃ by over half.", "The line was fitted to shifts from −1.47 to +2.45 mm/s, so one outside that range may be further off."], "structure": {"cell": {"a": 3.58, "b": 4.762, "c": 8.194}, "sites": [["Ca", "1a", 0, 0, 0], ["Ca", "1b", 0, 0.5, 0.4515], ["Au", "1c", 0.5, 0, 0.3123], ["Au", "1c", 0.5, 0, 0.6493], ["Au", "1d", 0.5, 0.5, 0.1353], ["Sn", "1d", 0.5, 0.5, 0.8003]], "relaxed_in": "r²SCAN", "starting_structure": "a guess, made by putting other elements into a known structure and scaling its cell"}, "values": {"sites": {"Au1": {"isomer_shift_mm_per_s": null, "quadrupole_splitting_mm_per_s": 3.4, "Vzz_1e21_V_per_m2": 32.0, "asymmetry": 0.15, "Vzz_axis": "along a"}, "Au2": {"isomer_shift_mm_per_s": null, "quadrupole_splitting_mm_per_s": 3.96, "Vzz_1e21_V_per_m2": 35.5, "asymmetry": 0.56, "Vzz_axis": "along a"}, "Au3": {"isomer_shift_mm_per_s": null, "quadrupole_splitting_mm_per_s": 3.45, "Vzz_1e21_V_per_m2": 31.8, "asymmetry": 0.38, "Vzz_axis": "along a"}}}, "ground_state": {"method": "r²SCAN", "program": "dft", "energy_above_hull_meV_per_atom": 29, "magnetic_order": "none"}, "notes_on_the_results": {"notes": ["The parameters are for atoms at rest. Velocities are for the γ ray of 77.3 keV. The splitting has the sign of eQVzz, for the ground level's tabulated quadrupole moment Q of +547 mb (Stone, IAEA, INDC(NDS)-0833, 2021). A site's number counts its element's sites in the structure's order.", "At Au1 the isomer shift comes out as +4.66 mm/s.", "At Au2 the isomer shift comes out as +3.67 mm/s.", "At Au3 the isomer shift comes out as +4.87 mm/s.", "By Löwdin's projections in the DFT code, Au1's d orbitals hold 9.73 electrons, and dxy + dx²−y² − (dxz + dyz)/2 − dz² is −0.03, with z along the axis of Vzz; Au2's d orbitals hold 9.70 electrons, and dxy + dx²−y² − (dxz + dyz)/2 − dz² is −0.07, with z along the axis of Vzz; Au3's d orbitals hold 9.70 electrons, and dxy + dx²−y² − (dxz + dyz)/2 − dz² is −0.04, with z along the axis of Vzz. These counts move charge from anions to cations, so they compare only between sites with like neighbours, and to about 0.03 electron. A positive imbalance makes Vzz more positive, but uneven p orbitals, which aren't counted, often outweigh it.", "The isomer shift is against a source in Pt, from the density at the nucleus by a straight line that is fitted to the measured shifts of 12 sites. It misses those by nearly a fifth of their range, so the shift isn't given as a value."]}, "run_times": {"this_property": ["r²SCAN single point with electric field gradients (6 atoms, 2,688 k-points): 4.0 min on 4 vCPUs (Intel Xeon).", "r²SCAN single point with electric field gradients on a coarser k-mesh as a check (6 atoms, 1,300 k-points): 48 s on 4 vCPUs (Intel Xeon).", "r²SCAN single point (6 atoms, 630 k-points): 43 s on 4 vCPUs (AMD EPYC).", "Together these used 22 vCPU-minutes."]}}